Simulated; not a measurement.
{"guest": "Ag", "face": "Ir(100)", "about": "Ag in place of Ir, from the face inwards. That bears on whether it gathers at the face of a growing film of Ir, or is buried in it. The real clean face rebuilds into a denser layer, for which this cell has no room.", "method": "Plane-wave PAW DFT in VASP 6.6.1, with its usual datasets at 450 eV. rev-vdW-DF2 made the structures, from the proposals of the learned potential PET-MAD. RPBE, BEEF-vdW and r²SCAN+rVV10 are single points on those, with all lengths scaled to each one's own lattice. The face is an ideal one, in a small cell with no other defect, and energies are electronic unless they say otherwise. The slab is Ir48, 9.6 Å thick with its lowest 16 atoms held, in a cell of 0.60 nm² by 23.2 Å. Its k-mesh is 3×3 for structures and 5×5 for energies, which are extrapolated from a Gaussian smearing of 0.2 eV, and have a dipole correction. The slab's runs have no spin, and each state was tested for a magnet from one start in rev-vdW-DF2. Against rev-vdW-DF2's, lengths are +0.7% in RPBE, +0.6% in BEEF-vdW, -0.4% in r²SCAN+rVV10. The guest is counted from solid Ag, and the atom that it replaces from solid Ir.", "search": "One Ir atom was replaced in each of 3 of its planes. At each site, PET-MAD relaxed 32 starts up to 1.5 Å off the site, and DFT the lowest one or two that stayed within 2.4 Å of it and left the other atoms on theirs. Any structure in which whole planes of the film had slid was set aside, even if lower, since these values are for the unfaulted film. The guest may be lower between the atoms, on top of the face, or where a neighbour has filled the site, none of which is sought here, and nor is any barrier.", "known_errors": ["Our check against measurements, mostly quoted ones, had only lone atoms in pure metals, with no halogen and only two on a lattice site. It added the interstitials' zero-point energies. For the deepest H's energy against the enthalpy of solution in the bulk, in 14 cases (H), rev-vdW-DF2 was off by a mean 0.11 eV (24% of their mean size), and by 21% in the changes between them, which met our mark. The first figure is 42% in RPBE, 52% in BEEF-vdW and 23% in r²SCAN+rVV10. For the face's state against the deepest, beside the enthalpy of segregation, in 15 cases (C, S, Si and H), rev-vdW-DF2 was off by a mean 0.29 eV (23% of their mean size), and by 56% in the changes between them, which missed our mark. The first figure is 25% in RPBE, 25% in BEEF-vdW and 30% in r²SCAN+rVV10. Those on a lattice site were off by 0.70 eV (50%) and 0.75 eV (79%), against measurements that we had marked beforehand as weak.", "In random samples, the differences between a case's states and tops moved by a mean 0.01 eV (1% of their mean size) and at most 0.10 eV, in 174 cases, with two more k-points each way in rev-vdW-DF2. Lone atoms' formation energies then moved by a mean 0.01 eV (1% of their mean size) and at most 0.14 eV, in 171 cases. The Bader charges' grid wasn't tested.", "Our DFT code, a second code with its own datasets, differed on the energies between states and tops by a mean 0.02 eV (1% of their mean size) and at most 0.14 eV, in 122 cases, and in r²SCAN+rVV10 by a mean 0.02 eV (1% of their mean size) and at most 0.15 eV, in 122 cases. It didn't repeat the formation energies.", "On lattice sites, a larger slab moved those differences in rev-vdW-DF2 by a mean 0.11 eV (13% of their mean size) and at most 0.53 eV, in 18 cases, and the formation energies by a mean 0.09 eV (5% of their mean size) and at most 0.59 eV, in 20 cases.", "Between the atoms, a larger slab moved those differences in rev-vdW-DF2 by a mean 0.08 eV (4% of their mean size) and at most 0.37 eV, in 9 cases, and the formation energies by a mean 0.05 eV (4% of their mean size) and at most 0.20 eV, in 9 cases.", "With three times the starts, on the same potential, 1 of 119 states and 1 of 15 tops were new or over 0.05 eV lower."], "sites": [{"site_under_the_outermost_atoms_Å": 0.0, "the_guest_lies": "in the site", "formation_energy_eV": {"rev-vdW-DF2": -0.17, "RPBE": -0.13, "BEEF-vdW": -0.15, "r²SCAN+rVV10": -0.17, "range": "0.04 eV, 26% of their mean size", "signs": "agree"}, "energy_over_that_at_3.8_Å_eV": {"rev-vdW-DF2": -1.55, "RPBE": -1.59, "BEEF-vdW": -1.63, "r²SCAN+rVV10": -1.59, "range": "0.08 eV, 5% of their mean size", "signs": "agree"}, "in_rev-vdW-DF2": {"move_off_the_site_Å": 0.42, "height_over_the_clean_face's_outermost_atoms_Å": 0.42, "nearest_neighbours_Å": {"Ir": [2.82, 2.82, 2.82, 2.82, 2.94, 2.94, 2.94, 2.94]}, "bader_charge_e": 0.13, "largest_move_of_a_film_atom_Å": 0.06, "it_and_its_neighbours_Å": "Ag 0.00 0.00 0.42; Ir 1.97 1.97 0.00; Ir -1.97 1.97 0.00; Ir 1.97 -1.97 0.00; Ir -1.97 -1.97 0.00; Ir 0.00 -1.92 -1.81; Ir 1.92 0.00 -1.81; Ir 0.00 1.92 -1.81; Ir -1.92 0.00 -1.81"}}, {"site_under_the_outermost_atoms_Å": 1.8, "the_guest_lies": "in the site", "formation_energy_eV": {"rev-vdW-DF2": 1.7, "RPBE": 1.8, "BEEF-vdW": 1.77, "r²SCAN+rVV10": 1.76, "range": "0.10 eV, 6% of their mean size", "signs": "agree"}, "energy_over_that_at_3.8_Å_eV": {"rev-vdW-DF2": 0.32, "RPBE": 0.34, "BEEF-vdW": 0.29, "r²SCAN+rVV10": 0.35, "range": "0.06 eV, 18% of their mean size", "signs": "agree"}, "in_rev-vdW-DF2": {"move_off_the_site_Å": 0.06, "height_over_the_clean_face's_outermost_atoms_Å": -1.89, "nearest_neighbours_Å": {"Ir": [2.72, 2.72, 2.72, 2.72, 2.73, 2.73, 2.73, 2.73, 2.76, 2.76, 2.76, 2.76]}, "bader_charge_e": 0.18, "largest_move_of_a_film_atom_Å": 0.05, "it_and_its_neighbours_Å": "Ag 0.00 0.00 -1.89; Ir -1.92 0.00 0.03; Ir 0.00 1.93 0.03; Ir 0.00 -1.93 0.03; Ir 1.93 0.00 0.03; Ir 1.96 0.00 -3.79; Ir 0.00 -1.96 -3.79; Ir 0.00 1.96 -3.79; Ir -1.97 0.00 -3.79; Ir -1.95 1.95 -1.81; Ir -1.95 -1.95 -1.81; Ir 1.95 1.95 -1.81; Ir 1.95 -1.95 -1.81"}}, {"site_under_the_outermost_atoms_Å": 3.8, "the_guest_lies": "in the site", "formation_energy_eV": {"rev-vdW-DF2": 1.38, "RPBE": 1.46, "BEEF-vdW": 1.48, "r²SCAN+rVV10": 1.41, "range": "0.10 eV, 7% of their mean size", "signs": "agree"}, "in_rev-vdW-DF2": {"move_off_the_site_Å": 0.02, "height_over_the_clean_face's_outermost_atoms_Å": -3.75, "nearest_neighbours_Å": {"Ir": [2.77, 2.77, 2.77, 2.77, 2.77, 2.77, 2.77, 2.77, 2.77, 2.77, 2.77, 2.77]}, "bader_charge_e": 0.13, "largest_move_of_a_film_atom_Å": 0.05, "it_and_its_neighbours_Å": "Ag 0.00 0.00 -3.75; Ir -1.95 0.00 -1.78; Ir 0.00 -1.95 -1.78; Ir 0.00 1.95 -1.78; Ir 1.95 0.00 -1.78; Ir 0.00 1.95 -5.72; Ir 1.95 0.00 -5.72; Ir -1.95 0.00 -5.72; Ir 0.00 -1.95 -5.72; Ir 1.96 -1.96 -3.76; Ir -1.96 1.96 -3.76; Ir -1.96 -1.96 -3.76; Ir 1.96 1.96 -3.76"}}], "run_times": ["rev-vdW-DF2 single points on a crystal at several volumes in VASP, 2 runs (1 atoms): 347 to 359 s each on 16 vCPUs (AMD EPYC).", "RPBE single points on a crystal at several volumes in VASP, 2 runs (1 atoms): 27 to 35 s each on 16 vCPUs (AMD EPYC).", "BEEF-vdW single points on a crystal at several volumes in VASP, 2 runs (1 atoms): 226 to 414 s each on 16 vCPUs (AMD EPYC, Intel Xeon).", "r²SCAN+rVV10 single points on a crystal at several volumes in VASP, 2 runs (1 atoms): 80 to 118 s each on 16 vCPUs (AMD EPYC).", "a search with the learned potential PET-MAD, 4 runs (48 atoms): 39 to 64 s each on 16 vCPUs (AMD EPYC).", "rev-vdW-DF2 relaxation of a slab in VASP, with the learned potential PET-MAD choosing the steps, 5 runs (48 atoms): 438 to 1,434 s each on 16 vCPUs (AMD EPYC).", "rev-vdW-DF2 single point on a slab in VASP, with Bader's charges by critic2, 4 runs (48 atoms): 439 to 553 s each on 16 vCPUs (AMD EPYC, Intel Xeon).", "RPBE, BEEF-vdW and r²SCAN+rVV10 single points on a slab in VASP, 4 runs (48 atoms): 2,249 to 3,233 s each on 16 vCPUs (AMD EPYC).", "rev-vdW-DF2 test for spin in VASP, 4 runs (48 atoms): 767 to 1,090 s each on 16 vCPUs (AMD EPYC, Intel Xeon)."]}